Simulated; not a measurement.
{"formula": "AgAu3Ga", "space_group": "P2_1/m", "property": "Mössbauer parameters", "of": {"nucleus": "197Au"}, "method": {"name": "r²SCAN", "program": "dft", "known_error": "Those of linear gold(I) were 11 to 38% too small, and those of square-planar gold(III) up to 1.9 mm/s off, most of all where the measured one is near zero."}, "notes": ["Spin–orbit coupling is left out, which can move the gradients at and beside Au. In our tests it moved some heavy elements' by next to nothing, and Bi's in Bi₂Se₃ by over half."], "caution": "The crystal's structure or ground state is in some doubt; see the notes after the results.", "structure": {"cell": {"a": 6.982, "b": 2.979, "c": 8.758, "beta": 106.55}, "sites": [["Ag", "2e", 0.0537, 0.25, 0.151], ["Au", "2e", 0.2172, 0.25, 0.724], ["Au", "2e", 0.6549, 0.25, -0.0409], ["Au", "2e", 0.7787, 0.25, 0.5572], ["Ga", "2e", 0.4599, 0.25, 0.308]], "relaxed_in": "r²SCAN", "starting_structure": "a calculated one from the Alexandria database"}, "values": {"sites": {"Au1": {"isomer_shift_mm_per_s": null, "quadrupole_splitting_mm_per_s": 0.9, "Vzz_1e21_V_per_m2": 8.46, "asymmetry": 0.04, "Vzz_axis": "towards a neighbouring Au"}, "Au2": {"isomer_shift_mm_per_s": null, "quadrupole_splitting_mm_per_s": 0.66, "Vzz_1e21_V_per_m2": 6.16, "asymmetry": 0.2, "Vzz_axis": "at 35° to its shortest bond (to Ga)"}, "Au3": {"isomer_shift_mm_per_s": null, "quadrupole_splitting_mm_per_s": 1.45, "Vzz_1e21_V_per_m2": 13.2, "asymmetry": 0.43, "Vzz_axis": "along a"}}}, "ground_state": {"method": "r²SCAN", "program": "dft", "energy_above_hull_meV_per_atom": 67, "magnetic_order": "none"}, "notes_on_the_results": {"notes": ["The parameters are for atoms at rest. Velocities are for the γ ray of 77.3 keV. The splitting has the sign of eQVzz, for the ground level's tabulated quadrupole moment Q of +547 mb (Stone, IAEA, INDC(NDS)-0833, 2021). A site's number counts its element's sites in the structure's order.", "At Au1 the isomer shift comes out as +0.40 mm/s.", "At Au2 the isomer shift comes out as +0.84 mm/s.", "At Au3 the isomer shift comes out as +1.35 mm/s.", "By Löwdin's projections in the DFT code, Au1's d orbitals hold 9.74 electrons, and dxy + dx²−y² − (dxz + dyz)/2 − dz² is 0.00, with z along the axis of Vzz; Au2's d orbitals hold 9.72 electrons, and dxy + dx²−y² − (dxz + dyz)/2 − dz² is +0.04, with z along the axis of Vzz; Au3's d orbitals hold 9.69 electrons, and dxy + dx²−y² − (dxz + dyz)/2 − dz² is +0.02, with z along the axis of Vzz. These counts move charge from anions to cations, so they compare only between sites with like neighbours, and to about 0.03 electron. A positive imbalance makes Vzz more positive, but uneven p orbitals, which aren't counted, often outweigh it.", "The isomer shift is against a source in Pt, from the density at the nucleus by a straight line that is fitted to the measured shifts of 12 sites. It misses those by nearly a fifth of their range, so the shift isn't given as a value.", "The remaining notes are on the crystal's structure and ground state.", "The crystal's relaxation moved far from the starting structure.", "Started from a learned potential's guess instead, DFT relaxes the crystal into another form, with space group P2_1/m and 18.08 Å³ per atom, which is 22 meV per atom lower, and which the energy above the hull doesn't count."]}, "run_times": {"this_property": ["r²SCAN single point with electric field gradients (10 atoms, 2,268 k-points): 1.8 min on 16 vCPUs (Intel Xeon).", "r²SCAN single point with electric field gradients on a coarser k-mesh as a check (10 atoms, 1,120 k-points): 68 s on 16 vCPUs (Intel Xeon).", "r²SCAN single point (10 atoms, 504 k-points): 17 s on 16 vCPUs (AMD EPYC).", "Together these used 51 vCPU-minutes."]}}